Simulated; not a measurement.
{"formula": "Th2Se5", "space_group": "Pbcn", "property": "point defect", "of": {"defect": "Se vacancy", "site": ["Se", "8d", 0.1325, 0.3927, 0.1162]}, "method": {"name": "DD-RSH-CAM supercell at one k-point, with the atoms held where r²SCAN left them after a search in PBEsol, and corrected for its size", "program": "VASP 6.6.1, with our DFT code for the band gap and the permittivities, and pydefect 0.10.1 for the correction", "known_error": "Seven anion vacancies' levels were 0.2 eV from measured ones on average."}, "caution": "Some of these results are doubtful; see the notes after them.", "structure": {"cell": {"a": 8.029, "b": 10.722, "c": 8.041}, "sites": [["Th", "8d", 0.262, 0.1471, -0.0129], ["Se", "4c", 0, 0.7496, 0.25], ["Se", "8d", 0.11, 0.1021, 0.3596], ["Se", "8d", 0.1325, 0.3927, 0.1162]], "relaxed_in": "r²SCAN", "starting_structure": "a measured one from the Crystallography Open Database"}, "values": {"host_band_gap_eV": 1.27, "stable_charges": [0], "transition_levels": []}, "ground_state": {"method": "r²SCAN", "program": "our DFT code", "energy_above_hull_meV_per_atom": 0, "magnetic_order": "none"}, "notes_on_the_results": {"notes": ["Charges from +2 to −2 were calculated, in a supercell of 56 atoms whose images lie 11.4 Å apart. There, at one mean-value k-point, away from Γ, VASP relaxed 13 defect structures with PBEsol, and then, with r²SCAN, the best at each charge that the defect held. A relaxation stops, often at its first step in the second functional, once it is predicted to gain under 4 meV more in the first or 8 meV in the second, and that gain is counted. One that runs out of steps may have up to 50 meV left. The size correction (after Kumagai and Oba) uses a static permittivity of 19 to 90 by axis. Of three sites it is on the one that is lowest at a charge of 0, by 0.00 and 2.46 eV in PBEsol. Its other charges were started only there, and on another site its levels may differ.", "VASP then ran DD-RSH-CAM on two of the defect's structures and on the perfect cell, with the atoms held. Those are the states that were stable in r²SCAN or might become so, and the hybrid hasn't tested any other charge. The valence-band top is the perfect cell's highest level, moved by r²SCAN's step from its k-point to the true top, and the gap of 1.3 eV is DD-RSH-CAM's by our DFT code. These values leave out spin–orbit coupling, which narrows the ground state's gap by 0.03 eV. DD-RSH-CAM's share of exact exchange falls from 100% at short range to 5% at long range, which is the inverse of the crystal's electronic permittivity, and is half way between at 0.4 Å. Where a band edge is made of f levels, DD-RSH-CAM's gap can be far too wide. In our tests of CeO₂ and ThO₂, whose f shells are empty, it is 5.0 and 7.3 eV, where HSE06 gives 3.6 and 6.1.", "The defect is neutral at every Fermi level, with no level found in the gap. No positive state was found to be stable in the gap (though the crossing (+1/0) lies only 0.35 eV inside the valence band). No negative state was found to be stable in the gap.", "Counting from the valence-band top, the study from r²SCAN's energies, in HSE06's gap of 1.4 eV, has no level in the gap.", "At a charge of 0, its 4 nearest Se (at first 2.92 to 3.50 Å away) move by up to 0.7 Å inwards, and its 4 nearest Th (at first 3.02 to 3.13 Å away) move about 0.1 Å outwards.", "Much of the conduction-band bottom lies on Th, whose 5f levels r²SCAN misplaces, so the defect's levels are less sure than usual.", "The remaining notes are on the crystal's structure and ground state.", "At its size, the gap in r²SCAN is typically 20 to 40% too narrow, by our tests, and can be under half the real one."]}, "run_times": {"this_property": ["Our DFT code, r²SCAN DFPT permittivity and Born charges with their ground state (28 atoms, 36 k-points, 800-point k-mesh for the field's response in a reduced basis): 13 min on 32 vCPUs (AMD EPYC).", "Our DFT code, RPA@r²SCAN dielectric matrix at one q-point with its ground state (28 atoms, 1 k-point, 2,888 empty bands, 100 eV screening cutoff): 1.9 min on 16 vCPUs (AMD EPYC).", "Our DFT code, DD-RSH-CAM single point (28 atoms, 24 k-points): 5.9 min on 32 vCPUs (AMD EPYC).", "Our DFT code, DD-RSH-CAM's screened stand-in single point with band energies (28 atoms, 24 k-points, bands at 4 k-points): 12 min on 32 vCPUs (Intel Xeon).", "Our DFT code, r²SCAN single point (28 atoms, 3×3×3 k-mesh): 20 s on 4 vCPUs (Intel Xeon).", "Our DFT code, r²SCAN single point (28 atoms, 72 k-points): 17 s on 16 vCPUs (AMD EPYC).", "Our DFT code, HSE06 single point with band energies (28 atoms, 24 k-points, bands at 4 k-points): 80 min on 32 vCPUs (Intel Xeon).", "Our DFT code, r²SCAN single point with band energies (28 atoms, 36 k-points, bands at 4 k-points): 14 s on 16 vCPUs (AMD EPYC).", "Our DFT code, r²SCAN DFPT Γ-point phonons, permittivity and Born charges with their ground state (28 atoms, 36 k-points, 800-point k-mesh for the field's response in a reduced basis): 44 min on 32 vCPUs (Intel Xeon).", "pydefect, finite-size charge corrections, 12 runs: 2 to 3 s each on 4 vCPUs, summing to 29 s.", "Its runs, timed or not, include those on the perfect crystal, and the semilocal search for the defect's structures."]}}